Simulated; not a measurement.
{"formula": "Ru5AlGe4", "space_group": "P4/mmm", "property": "orbital make-up of the electronic states", "method": {"name": "r²SCAN, with Löwdin's projections of the states", "program": "our DFT code", "known_error": "In our tests on 61 crystals, our DFT code and VASP agreed within 0.05 eV on a centre and 1 point on a share nine times in ten, but another choice of orbitals often changes a share by 10 to 60% of itself, and typically moves a centre by 0.1 eV, or by 0.3 for an early metal's d and 0.7 for a metal's p."}, "notes": ["Our DFT code projects the states on free atoms' orbitals, made orthogonal by Löwdin's method, and our own script averages over energy, so counts and shares are approximate.", "A shell's centre is the mean energy of the middle 80% of its filled states, over all its element's atoms, and its marks are the means around their 10% and 90% points. Its count includes its share of the bonds, so a formally empty shell has one too.", "Energies are from the Fermi level, and states are counted down to −12 eV, or −17 for Al 3p, Ge 4s and Ge 4p. A shell may have gaps between its marks, so its centre is a mean and needn't be a level. Weight in a distant band can pull a mark far out, and the centre too.", "Densities of states are of both spins, and are converged to about 5%, except beside narrow peaks and in dips. Those at the Fermi level are averaged over about 0.1 eV, so beside a steep edge they take in its tail.", "The rest of the states lies in shells that aren't named, such as most elements' outer s, or in no orbital, as between the atoms. Most metals' empty p shells aren't projected on, so their neighbours' counts and shares take in part of that weight."], "values": {"filled_shells": {"Ru 4d": {"electrons_per_atom": 7.6, "centre_eV": -2.67, "lower_mark_eV": -5.9, "upper_mark_eV": -0.8}, "Al 3p": {"electrons_per_atom": 2.0, "centre_eV": -4.17, "lower_mark_eV": -8.3, "upper_mark_eV": -1.3}, "Ge 4s": {"electrons_per_atom": 1.3, "centre_eV": -9.88, "lower_mark_eV": -11.9, "upper_mark_eV": -4.2}, "Ge 4p": {"electrons_per_atom": 2.5, "centre_eV": -4.81, "lower_mark_eV": -8.6, "upper_mark_eV": -1.7}}, "states_at_the_fermi_level_per_eV_per_atom": 0.19, "mean_states_per_eV_per_atom_in_ranges_from_the_fermi_level": {"−1.5 to 0 eV": 0.81, "−0.3 to 0 eV": 0.24, "0 to 0.3 eV": 0.19, "0 to 1.5 eV": 0.4}, "shares_at_the_fermi_level_percent": {"Ru 4d": 62, "Ge 4p": 14, "Ge 4s": 11, "Al 3p": 4, "the rest": 9}, "states_at_the_fermi_level_per_eV_per_atom_of_its_element": {"Ru 4d": 0.24, "Al 3p": 0.076, "Ge 4s": 0.053, "Ge 4p": 0.069}}, "structure": {"cell": {"a": 3.002, "c": 14.986}, "sites": [["Ru", "1a", 0, 0, 0], ["Ru", "2g", 0, 0, 0.1997], ["Ru", "2g", 0, 0, 0.3977], ["Al", "1d", 0.5, 0.5, 0.5], ["Ge", "2h", 0.5, 0.5, 0.1013], ["Ge", "2h", 0.5, 0.5, 0.3048]], "relaxed_in": "r²SCAN", "starting_structure": "a calculated one from the Alexandria database"}, "ground_state": {"method": "r²SCAN", "program": "our DFT code", "energy_above_hull_meV_per_atom": 24, "magnetic_order": "none"}, "repeats": [{"of": "the analysis of the shells", "report": ["Our own script projected VASP's r²SCAN states of our DFT code's structure on free atoms' orbitals, made orthogonal by Löwdin's method, so counts and shares are approximate.", "Filled states per atom, of the shells that this analysis covers, with their centre, and in brackets their mean energies around the 10% and the 90% mark: Ru 4d, 7.5 electrons at −2.67 eV (−5.97 to −0.84); Al 3p, 2.0 electrons at −4.22 eV (−8.37 to −1.31); Ge 4s, 1.2 electrons at −9.87 eV (−11.92 to −4.13); Ge 4p, 2.5 electrons at −4.85 eV (−8.69 to −1.70).", "Energies are from the Fermi level, and states are counted down to −12 eV, or −17 for Al 3p, Ge 4s and Ge 4p. A shell may have gaps between its marks, and a little weight in a distant band can pull either one far out."]}, {"of": "the analysis of the Fermi level", "report": ["Our own script projected VASP's r²SCAN states of our DFT code's structure on free atoms' orbitals, made orthogonal by Löwdin's method, so counts and shares are approximate.", "States at the Fermi level, per eV and per atom of each element: Ru 4d 0.258, Al 3p 0.084, Ge 4s 0.059 and Ge 4p 0.074. So the states there are 62% Ru 4d, 4% Al 3p, 11% Ge 4s, 14% Ge 4p and 9% in other orbitals.", "All the states, of both spins, per eV and atom: 0.210 at the Fermi level. Below it they average 0.239 over 0.3 eV and 0.814 over 1.5 eV, and above it 0.190 and 0.400.", "Within 1.5 eV of the Fermi level, and averaged over about 0.1 eV, that density is highest (1.41) at −1.40 eV, and stays above half of that from −2.93 to −0.53 eV, which reaches beyond those 1.5 eV. It is lowest (0.15) at +0.55 eV."]}], "notes_on_the_results": {"notes": ["Within 1.5 eV of the Fermi level the density of states, per eV and atom and averaged over about 0.1 eV, is highest (1.40) at −1.40 eV. It stays above half of that from −2.93 to −0.53 eV, which reaches beyond those 1.5 eV. Within 1.5 eV of the Fermi level it is lowest (0.15) at +0.55 eV."]}, "run_times": {"this_property": ["Our DFT code, r²SCAN single point with density of states (10 atoms, 432 k-points, 2,420-point k-mesh for the density of states): 18 s on 16 vCPUs (AMD EPYC)."]}}